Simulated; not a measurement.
{"formula": "GaNbO4", "space_group": "C2/m", "property": "quasiparticle band gap", "method": {"name": "G₀W₀ from r²SCAN, without phonons or spin–orbit coupling, but for the values that name the coupling", "program": "dft", "known_error": "In our tests on 47 oxides of early transition metals, G₀W₀ from r²SCAN was nearly always too wide: by 0.3 eV on average against ten band gaps, and by 1.2 against 37 edges of absorption. With Ti, V or Cr that is probably partly because our basis is incomplete."}, "notes": ["For the gap with spin–orbit coupling, each band edge is moved as the coupling moves it in r²SCAN.", "Excitons absorb light below this gap: by some tens of meV in a covalent semiconductor, by up to several tenths of an eV in an oxide, and by 1 to 4 eV where molecular ions or separate groups, such as NO₂⁻ or VO₄³⁻, hold them.", "The DFT code gives the quasiparticle levels, and our own scripts extrapolate them in plane waves and k-points and interpolate them onto a denser mesh of k-points.", "Coordinates of k are in the reciprocal axes of the conventional cell."], "caution": "Some of these results are doubtful; see the notes after them.", "structure": {"cell": {"a": 12.491, "b": 3.795, "c": 6.622, "beta": 107.9}, "sites": [["Ga", "4i", 0.1976, 0, 0.316], ["Nb", "4i", 0.1035, 0, 0.7323], ["O", "4i", 0.0543, 0, 0.3649], ["O", "4i", 0.1379, 0, 0.0162], ["O", "4i", 0.259, 0, 0.6454], ["O", "4i", 0.3621, 0, 0.2979]], "relaxed_in": "r²SCAN", "starting_structure": "a measured one from the Crystallography Open Database"}, "values": {"band_gap_eV": 5.73, "gap_type": "indirect", "valence_top_at": "near k = (0.85, 0.45, −0.38)", "conduction_bottom_at": "zone-boundary point k = (1, 0, 0)", "least_direct_gap_eV": 5.94, "least_direct_gap_at": "near k = (0.96, 0.37, −0.5)", "numerical_error_eV": 0.07, "quasiparticle_weight_at_valence_top": 0.76, "quasiparticle_weight_at_conduction_bottom": 0.79, "gap_between_the_same_states_in_r²SCAN_eV": 4.06, "gap_between_the_same_states_with_bare_exchange_eV": 14.7, "band_gap_with_spin_orbit_eV": 5.73, "valence_top_with_spin_orbit_at": "near k = (0.01, 0.53, 0)", "least_direct_gap_with_spin_orbit_eV": 5.94}, "ground_state": {"method": "r²SCAN", "program": "dft", "energy_above_hull_meV_per_atom": 0, "band_gap_eV": 4.05, "magnetic_order": "none"}, "notes_on_the_results": {"notes": ["In r²SCAN the valence-band top is at a point near k = (0, 0.53, 0), where G₀W₀'s band is too near its own top to tell which is higher.", "In r²SCAN the conduction-band bottom is at a point near k = (0.52, 0, 0.24), where G₀W₀'s band is too near its own bottom to tell which is lower.", "On 48 k-points, with the screening and the empty bands cut off at 100 eV, G₀W₀'s gap is an unconverged 5.52 eV. Extrapolating the mesh, from 16 and 48 points, changes that by 0.00 eV. Extrapolating the basis, by runs with harder PAW files and cutoffs of up to 260 eV on a coarser mesh, and by a remainder that is fitted to higher cutoffs in small cells, changes it by +0.22 eV. An edge lies between the mesh's points, where the correction is interpolated. The numerical error is about ±0.07 eV, mostly from the basis.", "Spin–orbit coupling changes r²SCAN's gap by under 0.02 eV.", "The remaining notes are on the crystal's structure and ground state.", "The crystal's relaxation began in space group C2 with 12 atoms in the primitive cell, and ended within 0.03 Å of the higher symmetry of space group C2/m."]}, "run_times": {"this_property": ["G₀W₀@r²SCAN quasiparticle energies with their ground state, 4 runs (12 atoms): from 11 s (4 k-points, 389 bands, 100 eV screening cutoff) to 3.4 min (4 k-points, 777 bands, 165 eV screening cutoff) on 4 vCPUs, summing to 5.3 min.", "G₀W₀@r²SCAN quasiparticle energies with their ground state, 2 runs (12 atoms): 4.0 min (4 k-points, 1,480 bands, 260 eV screening cutoff) and 4.3 min (48 k-points, 389 bands, 100 eV screening cutoff) on 16 vCPUs.", "r²SCAN single point with band energies, 2 runs (12 atoms, 72 k-points): 4 s (bands at 17 k-points) and 11 s (bands at 5 k-points) on 4 vCPUs.", "r²SCAN+SOC single point with band energies (12 atoms, 72 k-points, with a search for the band edges): 94 s on 16 vCPUs (AMD EPYC).", "Together these used 3.0 vCPU-hours."]}}